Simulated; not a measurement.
{"formula": "Al7BN8", "space_group": "Cm", "property": "a dopant's or impurity's charge states, levels and formation energy", "of": {"defect": "interstitial O"}, "series": ["Guests between the atoms in Al7BN8 (Cm)", "O between the atoms in different crystals"], "results": {"r²SCAN": {"method": {"name": "r²SCAN supercell at one k-point, searched from several starting structures in PBEsol, with more supplied afterwards, corrected for its size, and set against HSE06's band edges, with the energies of the states that are stable or nearly so from a larger supercell of 240 atoms", "program": "VASP 6.6.1 for the supercells and the alignment of the band edges, and our DFT code for the host's permittivities, gap in HSE06 and competing phases, with our own scripts for the search, the relaxations and the size correction", "known_error": "As it's run here, against 10 measured levels of interstitials (all in Si or Ge), this method was 0.08 eV off on average, or 7% of the gap (18% at worst), where guessing mid-gap is 27% off. Any that it didn't find in the gap (2) count as at its edge. That passed our mark. The tests of the method as it's run here weren't blind: the calculation, and our rules for which values count, were refined after results on those cases had been seen, though nothing was fitted to them. Formation energies were checked only for 8 interstitial 3d metals in Si, and were 0.43 eV (16%) from measured ones on average, and mostly too low.", "formation_energies": "They are VASP's, all raised by 0.08 eV, which is our DFT code's difference from it on single points at a charge of 0, each with its own elements. That is because VASP's PAW files here are lighter."}, "values": {"host_band_gap_in_HSE06_eV": 5.08, "stable_charges": [2, 1, 0, -2], "further_charges_may_be_stable": true, "transition_levels": [{"charges": "+2/+1", "above_valence_band_eV": 1.3, "below_conduction_band_eV": 3.79}, {"charges": "+1/0", "above_valence_band_eV": 1.91, "below_conduction_band_eV": 3.18}, {"charges": "0/-2", "above_valence_band_eV": 3.01, "below_conduction_band_eV": 2.07}], "formation_energy_with_fermi_level_at_valence_band_top_eV": {"+2": -0.64, "+1": 0.66, "0": 2.56, "-2": 8.59}, "formation_energy_with_fermi_level_in_mid_gap_eV": 2.56, "growth_for_these_energies": {"favours_the_defect": "most", "chemical_potentials_from_elements_at_0_K_eV": {"O": -4.03}, "in_equilibrium_with": ["the phases into which the crystal would decompose, in its place", "N₂ gas at 1000 K and 1 bar", "solid AlN from the Materials Project", "solid Al₂O₃ from the Materials Project"]}, "unpaired_electrons": {"+2": 0, "+1": 1, "0": 0, "-2": 0}, "capture_of_a_carrier": {"charge_before": 1, "captures": "electron", "zero_phonon_line_eV": 3.18, "relaxation_energy_eV": 1.2, "mean_phonon_energy_meV": 91, "huang_rhys_factor": 13.2, "classical_barrier_to_nonradiative_capture_eV": 0.82, "emission_peak_if_radiative_eV": 1.98, "emission_width_at_300_K_eV": 0.8}}, "bader_charges": {"method": "Bader's partition of r²SCAN's density in our DFT code, on VASP's structures and spins, in units of e. They are usually much smaller than formal charges.", "by_the_cell's_charge": {"+3": {"guest": -1.73, "nearest_neighbours": [{"element": "Al", "count": 3, "mean_charge": 2.53, "in_the_perfect_crystal": 2.5}]}, "+2": {"guest": -1.74, "nearest_neighbours": [{"element": "Al", "count": 3, "mean_charge": 2.53, "in_the_perfect_crystal": 2.5}]}, "+1": {"guest": -1.74, "nearest_neighbours": [{"element": "Al", "count": 3, "mean_charge": 2.52, "in_the_perfect_crystal": 2.5}]}, "0": {"guest": -1.76, "nearest_neighbours": [{"element": "Al", "count": 3, "mean_charge": 2.52, "in_the_perfect_crystal": 2.5}]}, "−2": {"guest": -1.81, "nearest_neighbours": [{"element": "Al", "count": 6, "mean_charge": 2.51, "in_the_perfect_crystal": 2.5}, {"element": "N", "count": 3, "mean_charge": -2.4, "in_the_perfect_crystal": -2.4}]}}}, "second_code": {"method": "Our DFT code repeated the stable states in r²SCAN as single points on VASP's structures and spins, with its own PAW files and its own energies of the elements. It then searched each for a lower electronic state, with the spin free and the atoms held. The structures, the band edges, any change in a larger supercell and any hydrogen-like estimate are taken from the first calculation, so those aren't checked.", "levels_above_valence_band": {"(+2/+1)": {"VASP_eV": 1.3, "dft_eV": 1.33, "difference_as_percent_of_the_gap": 0.7}, "(+1/0)": {"VASP_eV": 1.91, "dft_eV": 1.91, "difference_as_percent_of_the_gap": 0.0}, "(0/−2)": {"VASP_eV": 3.01, "dft_eV": 3.02, "difference_as_percent_of_the_gap": 0.2}}, "formation_energy_from_the_elements_in_mid_gap": {"VASP_eV": -1.55, "dft_eV": -1.47, "difference_as_percent": 5.4}, "search_by_charge": {"+3": "It found no state more than 0.05 eV lower.", "+2": "It found no state more than 0.05 eV lower.", "+1": "It found no state more than 0.05 eV lower.", "0": "It found no state more than 0.05 eV lower.", "−2": "It found no state more than 0.05 eV lower."}}, "g0w0": {"method": "Our DFT code ran G₀W₀ from r²SCAN, without spin–orbit coupling, on the host's own cell, with a k-mesh of 3×3×3, and on the defect's closed shells, with the supercell's 96 sites and one k-point. A closed shell's quasiparticle gives the level with the atoms held, and our own code corrects that for the cell's size, taking its charge as a point. VASP's energy of the relaxation that follows is added where an electron leaves, and subtracted where one arrives. A level that takes several electrons at once is the mean of its steps. These levels weren't converged in the cell's size or checked against measurements, and a d or f level can depend strongly on the functional from which G₀W₀ starts.", "host's_gap_eV": 5.84, "levels": {"(+2/+1)": {"r²SCAN's_level_as_percent_of_HSE06's_gap": 26, "G₀W₀'s_level_above_its_valence_band_eV": 1.6, "as_percent_of_its_gap": 27, "steps": [{"from_charge": 2, "to_charge": 1, "G₀W₀'s_level_with_the_atoms_held_eV": 3.13, "r²SCAN's_relaxation_energy_eV": 1.89, "change_in_a_larger_supercell_eV": 0.36}]}, "(+1/0)": {"r²SCAN's_level_as_percent_of_HSE06's_gap": 37, "G₀W₀'s_level_above_its_valence_band_eV": 1.97, "as_percent_of_its_gap": 34, "steps": [{"from_charge": 0, "to_charge": 1, "G₀W₀'s_level_with_the_atoms_held_eV": 0.75, "r²SCAN's_relaxation_energy_eV": 1.24, "change_in_a_larger_supercell_eV": -0.02}]}}}}, "HSE06": {"method": {"name": "HSE06 supercell at one k-point, with the atoms relaxed from where r²SCAN left them after a search in PBEsol, and also from where the other hybrid did, and from the structures that were supplied afterwards, and corrected for its size, with r²SCAN's changes of energy in a larger supercell of 240 atoms", "program": "Our DFT code, after the semilocal runs in VASP 6.6.1, with our own scripts for the search, the relaxations and the size correction", "known_error": "As it's run here, against 9 measured levels of interstitials (all in Si or Ge), this method was 0.13 eV off on average, or 12% of the gap (28% at worst), where guessing mid-gap is 26% off. Any that it didn't find in the gap (2) count as at its edge. That missed our pass mark, since it lacked over a fifth of the levels. It gave no value for 1 more. The tests of the method as it's run here weren't blind: the calculation, and our rules for which values count, were refined after results on those cases had been seen, though nothing was fitted to them."}, "values": {"host_band_gap_eV": 5.04, "stable_charges": [2, 1, 0, -2], "further_charges_may_be_stable": true, "transition_levels": [{"charges": "+2/+1", "above_valence_band_eV": 1.32, "below_conduction_band_eV": 3.72}, {"charges": "+1/0", "above_valence_band_eV": 1.77, "below_conduction_band_eV": 3.28}, {"charges": "0/-2", "above_valence_band_eV": 3.0, "below_conduction_band_eV": 2.04}], "capture_of_a_carrier": {"charge_before": 1, "captures": "electron", "zero_phonon_line_eV": 3.28, "relaxation_energy_eV": 1.29, "mean_phonon_energy_meV": 93, "huang_rhys_factor": 13.8, "classical_barrier_to_nonradiative_capture_eV": 0.77, "emission_peak_if_radiative_eV": 1.99, "emission_width_at_300_K_eV": 0.84}}}, "DD-RSH-CAM": {"method": {"name": "DD-RSH-CAM supercell at one k-point, with the atoms relaxed from where r²SCAN left them after a search in PBEsol, and also from where the other hybrid did, and from the structures that were supplied afterwards, and corrected for its size, with r²SCAN's changes of energy in a larger supercell of 240 atoms", "program": "Our DFT code, after the semilocal runs in VASP 6.6.1, with our own scripts for the search, the relaxations and the size correction", "known_error": "As it's run here, against 9 measured levels of interstitials (all in Si or Ge), this method was 0.23 eV off on average, or 20% of the gap (54% at worst), and mostly too high, where guessing mid-gap is 26% off. Any that it didn't find in the gap (2) count as at its edge. That missed our pass mark, since it lacked over a fifth of the levels. It gave no value for 1 more. The tests of the method as it's run here weren't blind: the calculation, and our rules for which values count, were refined after results on those cases had been seen, though nothing was fitted to them."}, "values": {"host_band_gap_eV": 5.9, "stable_charges": [2, 1, 0, -2], "further_charges_may_be_stable": true, "transition_levels": [{"charges": "+2/+1", "above_valence_band_eV": 1.96, "below_conduction_band_eV": 3.93}, {"charges": "+1/0", "above_valence_band_eV": 2.44, "below_conduction_band_eV": 3.46}, {"charges": "0/-2", "above_valence_band_eV": 3.69, "below_conduction_band_eV": 2.2}], "capture_of_a_carrier": {"charge_before": 1, "captures": "electron", "zero_phonon_line_eV": 3.46, "relaxation_energy_eV": 1.38, "mean_phonon_energy_meV": 94, "huang_rhys_factor": 14.6, "classical_barrier_to_nonradiative_capture_eV": 0.79, "emission_peak_if_radiative_eV": 2.08, "emission_width_at_300_K_eV": 0.87}}}}, "agreement": "The functionals r²SCAN, HSE06 and DD-RSH-CAM agree that this defect can turn positive (a donor level) or negative (an acceptor level), and that it is stable at a charge of +2, +1, 0 and −2. A level counts here however deep it is, and needn't dope the crystal. Further charges may be stable in each. Of the levels that can be compared, (+2/+1) differs most: r²SCAN, HSE06 and DD-RSH-CAM put it 26%, 26% and 33% of the way up their gaps, and differ by 7% of the gap. These results aren't independent: they share the structures that were supplied, the hybrids otherwise start from r²SCAN's structures and spins, or from each other's, and try no other charge, and r²SCAN takes HSE06's band edges.", "formation_energy_from_the_elements_in_mid_gap": {"about": "The guest comes from its element at 0 K, and any atom that it replaces returns to its own, so no compound limits their chemical potentials. The Fermi level is in the middle of HSE06's gap, and each method has its own lowest charge there. The elements have r²SCAN's structures and magnetic orders in each method, but for weak moments and moves worth under 0.05 eV, and any change that r²SCAN found in a larger supercell is added in each. Unless it's noted otherwise, the r²SCAN and rev-vdW-DF2 values are VASP's, shifted by our DFT code's difference from it on single points in r²SCAN. The HSE06 value comes from the same code and supercells as its levels, with no dispersion forces. The rev-vdW-DF2 value comes from single points in VASP on r²SCAN's structures and spins, at each charge within 0.5 eV of the lowest in r²SCAN. HSE06's and rev-vdW-DF2's formation energies haven't been checked against measurements.", "r²SCAN": {"program": "VASP, shifted towards our DFT code", "charge": 0, "energy_eV": -1.47}, "HSE06": {"program": "our DFT code", "charge": 0, "energy_eV": -1.45, "by_charge_with_fermi_level_at_valence_band_top_eV": {"+2": -4.54, "+1": -3.22, "0": -1.45, "−2": 4.55}}, "rev-vdW-DF2": {"program": "VASP, shifted towards our DFT code", "charge": 0, "energy_eV": -1.32}, "agreement": {"on_the_sign": "they agree", "spread_eV": 0.15, "spread_as_percent_of_the_mean_size": 11}}, "explaining_quantities": {"about": "These are for the first supercell, and the charges that came out stable, except those whose energy is only an estimate. Each functional relaxes from the last one's structure, and stops once it's predicted to gain under 8 meV more (16 in r²SCAN, after its first step), so distances may be a few hundredths of an Å off its own minimum, or still the last one's. One k-point can split bonds that should be equal, by as much as 6% for a soft centre in a narrow gap, and so a splitting of that size doesn't show a real distortion. A guest's move off its site may be false too. Orbitals are Kohn–Sham ones at the supercell's one k-point, which misses the band edges, and count from that functional's own valence-band top with no correction for the cell's charge, so they aren't transition levels. The nearest atoms needn't all be bonded.", "host_band_edges_on_r²SCAN's_structure_with_the_mean_potentials_aligned": {"r²SCAN": {"valence_band_top_eV": 0.0, "conduction_band_bottom_eV": 4.35}, "HSE06": {"valence_band_top_eV": -0.65, "conduction_band_bottom_eV": 4.43}}, "host_static_permittivity_in_r²SCAN_principal_values": [8.9, 9.5, 9.6], "r²SCAN": {"moments_and_shares": "within VASP's atomic spheres", "by_charge": {"+3": {"is_settled": false, "nearest_atoms_Å": {"Al": [1.78, 1.83, 1.83], "N": [2.62]}, "largest_move_of_a_host_atom_Å": 2.1, "the_cell's_moment_μB": 1, "moment_on_the_guest_μB": 0.02, "highest_filled_orbital": {"eV": -0.19, "percent_on_the_guest": 0}, "lowest_empty_orbital": {"eV": 0.93, "percent_on_the_guest": 2}}, "+2": {"nearest_atoms_Å": {"Al": [1.77, 1.82, 1.83], "N": [2.63]}, "largest_move_of_a_host_atom_Å": 2.02, "the_cell's_moment_μB": 0, "highest_filled_orbital": {"eV": 0.39, "percent_on_the_guest": 2}, "lowest_empty_orbital": {"eV": 1.94, "percent_on_the_guest": 0}}, "+1": {"nearest_atoms_Å": {"Al": [1.79, 1.82, 1.82], "N": [2.64]}, "largest_move_of_a_host_atom_Å": 2.02, "the_cell's_moment_μB": 1, "moment_on_the_guest_μB": 0.01, "highest_filled_orbital": {"eV": 0.17, "percent_on_the_guest": 1}, "lowest_empty_orbital": {"eV": 2.12, "percent_on_the_guest": 2}}, "0": {"nearest_atoms_Å": {"Al": [1.8, 1.81, 1.82], "N": [2.81]}, "largest_move_of_a_host_atom_Å": 2.39, "the_cell's_moment_μB": 0, "highest_filled_orbital": {"eV": 0.75, "percent_on_the_guest": 2}, "lowest_empty_orbital": {"eV": 5.06, "percent_on_the_guest": 1}}, "-2": {"nearest_atoms_Å": {"Al": [1.95, 2.02, 2.02, 2.06, 2.06, 2.07], "N": [2.28, 2.28, 2.32]}, "largest_move_of_a_host_atom_Å": 0.28, "the_cell's_moment_μB": 0, "highest_filled_orbital": {"eV": 0.38, "percent_on_the_guest": 5}, "lowest_empty_orbital": {"eV": 5.19, "percent_on_the_guest": 0}}}}, "HSE06": {"moments_and_shares": "Hirshfeld's and Voronoi's, in our DFT code", "by_charge": {"+3": {"is_settled": false, "nearest_atoms_Å": {"Al": [1.78, 1.84, 1.84], "N": [2.65]}, "largest_move_of_a_host_atom_Å": 2.11, "the_cell's_moment_μB": 1, "moment_on_the_guest_μB": 0.02, "highest_filled_orbital": {"eV": -0.21, "percent_on_the_guest": 0}, "lowest_empty_orbital": {"eV": 2.06, "percent_on_the_guest": 2}}, "+2": {"nearest_atoms_Å": {"Al": [1.77, 1.82, 1.83], "N": [2.64]}, "largest_move_of_a_host_atom_Å": 2.02, "the_cell's_moment_μB": 0, "highest_filled_orbital": {"eV": 0.26, "percent_on_the_guest": 2}, "lowest_empty_orbital": {"eV": 3.14, "percent_on_the_guest": 1}}, "+1": {"nearest_atoms_Å": {"Al": [1.79, 1.82, 1.83], "N": [2.67]}, "largest_move_of_a_host_atom_Å": 2.03, "the_cell's_moment_μB": 1, "moment_on_the_guest_μB": 0.01, "highest_filled_orbital": {"eV": 0.17, "percent_on_the_guest": 1}, "lowest_empty_orbital": {"eV": 3.14, "percent_on_the_guest": 2}}, "0": {"nearest_atoms_Å": {"Al": [1.8, 1.82, 1.83], "N": [2.81]}, "largest_move_of_a_host_atom_Å": 2.4, "the_cell's_moment_μB": 0, "highest_filled_orbital": {"eV": 0.78, "percent_on_the_guest": 2}, "lowest_empty_orbital": {"eV": 5.77, "percent_on_the_guest": 1}}, "-2": {"nearest_atoms_Å": {"Al": [1.95, 2.03, 2.03, 2.07, 2.07, 2.08], "N": [2.28, 2.28, 2.31]}, "largest_move_of_a_host_atom_Å": 0.28, "the_cell's_moment_μB": 0, "highest_filled_orbital": {"eV": 0.36, "percent_on_the_guest": 4}, "lowest_empty_orbital": {"eV": 5.88, "percent_on_the_guest": 0}}}}, "DD-RSH-CAM": {"moments_and_shares": "Hirshfeld's and Voronoi's, in our DFT code", "by_charge": {"+4": {"is_settled": false, "nearest_atoms_Å": {"Al": [1.77, 1.83, 1.83], "N": [2.7]}, "largest_move_of_a_host_atom_Å": 2.23, "the_cell's_moment_μB": 0, "highest_filled_orbital": {"eV": -0.23, "percent_on_the_guest": 0}, "lowest_empty_orbital": {"eV": 3.75, "percent_on_the_guest": 0}}, "+3": {"is_settled": false, "nearest_atoms_Å": {"Al": [1.78, 1.83, 1.83], "N": [2.67]}, "largest_move_of_a_host_atom_Å": 2.12, "the_cell's_moment_μB": 1, "moment_on_the_guest_μB": 0.01, "highest_filled_orbital": {"eV": -0.22, "percent_on_the_guest": 0}, "lowest_empty_orbital": {"eV": 3.22, "percent_on_the_guest": 2}}, "+2": {"nearest_atoms_Å": {"Al": [1.76, 1.82, 1.82], "N": [2.65]}, "largest_move_of_a_host_atom_Å": 2.03, "the_cell's_moment_μB": 0, "highest_filled_orbital": {"eV": 0.19, "percent_on_the_guest": 1}, "lowest_empty_orbital": {"eV": 4.29, "percent_on_the_guest": 1}}, "+1": {"nearest_atoms_Å": {"Al": [1.78, 1.81, 1.82], "N": [2.68]}, "largest_move_of_a_host_atom_Å": 2.02, "the_cell's_moment_μB": 1, "moment_on_the_guest_μB": 0.01, "highest_filled_orbital": {"eV": 0.17, "percent_on_the_guest": 1}, "lowest_empty_orbital": {"eV": 4.42, "percent_on_the_guest": 2}}, "0": {"nearest_atoms_Å": {"Al": [1.79, 1.81, 1.82], "N": [2.8]}, "largest_move_of_a_host_atom_Å": 2.41, "the_cell's_moment_μB": 0, "highest_filled_orbital": {"eV": 0.8, "percent_on_the_guest": 1}, "lowest_empty_orbital": {"eV": 6.68, "percent_on_the_guest": 1}}, "-2": {"nearest_atoms_Å": {"Al": [1.95, 2.02, 2.02, 2.06, 2.06, 2.08], "N": [2.28, 2.28, 2.31]}, "largest_move_of_a_host_atom_Å": 0.28, "the_cell's_moment_μB": 0, "highest_filled_orbital": {"eV": 0.35, "percent_on_the_guest": 3}, "lowest_empty_orbital": {"eV": 6.79, "percent_on_the_guest": 0}}}}}, "structure": {"host": {"relaxed_in": "r²SCAN", "relaxed_by": "our DFT code", "cell": {"a": 9.766, "b": 6.092, "c": 7.183, "beta": 132.7}, "sites": [["Al", "2a", 0, 0, 0], ["Al", "2a", 0.0951, 0, 0.6771], ["Al", "2a", 0.5158, 0, 0.004], ["Al", "4b", 0.2637, 0.2519, 0.5113], ["Al", "4b", 0.3422, 0.2447, 0.1726], ["B", "2a", 0.5887, 0, 0.6741], ["N", "2a", 0.3234, 0, 0.0039], ["N", "2a", 0.4203, 0, 0.671], ["N", "2a", 0.7938, 0, 0.9766], ["N", "2a", 0.9055, 0, 0.6749], ["N", "4b", 0.0727, 0.2707, 0.5221], ["N", "4b", 0.1504, 0.2458, 0.1743]], "starting_structure": "an ordered model of a disordered alloy, made by putting other elements into a structure from the Materials Project or the Crystallography Open Database and relaxing it with the learned potential PET-OMat"}, "defect_in_r²SCAN": {"supercell_vectors_Å": [[9.766, 0.0, 0.005], [4.883, -9.137, 0.003], [-0.018, 0.0, -10.558]], "the_16_nearest_atoms_from_the_guest_by_charge_Å": {"+3, not settled": [["Al", -0.72, -1.21, 1.09], ["Al", 1.8, 0.3, 0.15], ["Al", -0.71, 0.31, -1.66], ["N", -0.26, 2.58, 0.43], ["B", -1.06, 1.97, 1.59], ["N", 2.3, 0.33, -1.61], ["N", -0.2, -2.86, 0.33], ["N", -0.25, -1.21, -2.65], ["N", 2.49, -1.19, 1.05], ["N", -2.54, -1.15, 1.08], ["N", -0.1, -1.14, 2.8], ["N", -2.58, 0.38, -1.54], ["N", -0.09, 1.86, -2.46], ["N", 2.26, 1.86, 1.05], ["Al", -3.17, 0.31, 0.2], ["Al", 1.72, -2.7, 0.21]], "+2": [["Al", -0.75, 1.16, 1.1], ["Al", 1.78, -0.37, 0.16], ["Al", -0.73, -0.43, -1.62], ["N", -0.47, -2.57, 0.32], ["N", 2.28, -0.41, -1.6], ["B", -1.09, -2.09, 1.55], ["N", -0.23, 2.81, 0.35], ["N", -0.29, 1.12, -2.63], ["N", 2.46, 1.12, 1.07], ["N", -2.58, 1.08, 1.09], ["N", -0.13, 1.06, 2.81], ["N", -2.6, -0.46, -1.52], ["N", 2.24, -1.93, 1.06], ["Al", 1.69, 2.64, 0.22], ["N", -0.1, -1.95, -2.48], ["Al", 1.62, 1.09, -2.49]], "+1": [["Al", -0.74, 1.21, 1.09], ["Al", 1.77, -0.39, 0.17], ["Al", -0.72, -0.45, -1.61], ["N", -0.54, -2.57, 0.24], ["N", 2.27, -0.43, -1.59], ["B", -1.13, -2.12, 1.49], ["N", -0.2, 2.81, 0.29], ["N", -0.28, 1.09, -2.64], ["N", 2.47, 1.09, 1.08], ["N", -2.57, 1.05, 1.09], ["N", -0.13, 1.06, 2.8], ["N", -2.6, -0.49, -1.5], ["N", 2.2, -1.97, 1.04], ["Al", 1.7, 2.62, 0.22], ["Al", 1.62, 1.07, -2.49], ["N", -0.09, -1.97, -2.47]], "0": [["Al", -0.73, 1.23, 1.08], ["Al", -0.73, -0.42, -1.61], ["Al", 1.78, -0.37, 0.17], ["N", 2.28, -0.4, -1.6], ["B", -1.15, -2.14, 1.46], ["N", -0.19, 2.83, 0.28], ["N", -0.27, 1.12, -2.64], ["N", 2.47, 1.12, 1.07], ["N", -0.87, -2.85, 0.3], ["N", -2.56, 1.12, 1.09], ["N", -0.13, 1.09, 2.8], ["N", -2.61, -0.45, -1.51], ["N", -0.09, -1.95, -2.43], ["N", 2.22, -1.94, 1.04], ["Al", 1.71, 2.65, 0.21], ["Al", 1.63, 1.1, -2.49]], "-2": [["Al", -1.09, 0.0, 1.62], ["Al", -1.09, 1.47, -0.86], ["Al", -1.09, -1.47, -0.86], ["Al", 1.17, 1.47, 0.83], ["Al", 1.18, -1.48, 0.83], ["Al", 1.12, 0.0, -1.74], ["N", -0.73, 1.89, 1.05], ["N", -0.72, -1.89, 1.05], ["N", -0.76, 0.0, -2.19], ["N", 1.87, 1.53, -0.92], ["N", 1.88, -1.54, -0.92], ["N", 2.08, 0.0, 1.72], ["N", -2.96, 0.0, 1.71], ["N", -0.52, 0.0, 3.41], ["N", -3.01, 1.54, -0.91], ["N", -3.01, -1.54, -0.91]]}}}, "notes": {"on all the methods": ["Charges from +4 to −2 were calculated, in a supercell of 96 atoms whose images lie 9.8 Å apart. There, at one mean-value k-point, away from Γ, VASP relaxed 166 defect structures with PBEsol, and then, with r²SCAN, the best at each charge that the defect held. A relaxation stops, often at its first step in the second functional, once it is predicted to gain under 4 meV more in the first or 8 meV in the second (16 after its first step), and that gain is counted. One that runs out of steps may have up to 50 meV left. The size correction (after Kumagai and Oba) uses a static permittivity of 8.9 to 9.6 by axis. Of the structures in PBEsol, 60 began from random places, at charges of +3, +2, +1, 0 and −2, and 16 of these came to no usable end. Where PBEsol left other forms near the best there, the lowest few were relaxed in r²SCAN too. Last, five in PBEsol began from the best structure of a nearby charge. That stage found no clearly lower state that is counted. After all that, one more structure was supplied, since other runs of ours suggested a lower state or a further stable charge. At +2 there was one that we had relaxed from HSE06's structure in a first pass. That one was relaxed in r²SCAN in the first supercell and, if it was sound there, in the larger one, which decides. That lowered r²SCAN's own state by 0.56 eV at +2. No such find was supplied at other charges, whose changes in the larger supercell stay as they were.", "But for what was supplied, only its likeliest places and some random ones were calculated, so a lower one may have been missed.", "A guest that takes a host atom's site, and leaves that atom between the others, can count as this defect too, but the search often misses such forms. The values aren't compared with those of the two as separate defects, which may cost less.", "Only the nearest neighbours are listed, so longer bonds may be left out.", "Every value leaves out spin–orbit coupling, which in r²SCAN hardly changes the host's gap.", "The host was relaxed with its symmetry kept. On a coarser k-mesh that both codes took, VASP's gap with the supercell's PAW files differs from our DFT code's in HSE06 by −0.005 eV (−0.1%), and in DD-RSH-CAM by −0.019 eV (−0.3%).", "DD-RSH-CAM's share of exact exchange comes from the electronic permittivity in r²SCAN, and wasn't made self-consistent. Fitted to the screening in the random-phase approximation on r²SCAN's bands, its inverse range is 1.45 Å⁻¹.", "The search can still miss a lower structure. In 91 settled defects of a random sample, twelve further random starting structures at each charge that they held lowered the least energy at some Fermi level by over 0.1 eV in 11, in r²SCAN's first supercell. The median of those falls was 0.4 eV (17% of the gap), and the largest 1.9 eV. Counting unstable charges too, 27 of 424 states fell by over 0.1 eV. This record's values include no such further random structures.", "To scale any error here, 0.1 eV is 2% of this crystal's gap in HSE06. The tests and other runs of ours that the methods' notes cite mostly used earlier builds of the programs."], "on r²SCAN": ["Aligned by the mean electrostatic potential, HSE06's valence-band top lies 0.65 eV below r²SCAN's, and its conduction-band bottom 0.08 eV above r²SCAN's, whose gap is 4.35 eV with the supercell's settings. Unless it is said below, a deep level stays put while those edges move, so its depth changes by that edge's shift.", "With r²SCAN, VASP also relaxed the states that are stable or nearly so in a larger supercell, of 240 atoms whose images lie 14.4 Å apart, and corrected them likewise. That changed their energies by −0.40 eV at +3, −0.42 eV at +2, −0.06 eV at +1, −0.08 eV at 0, +0.06 eV at −1 and 0.00 eV at −2. The results include those changes, while the structures and the relaxation that follows a capture are the first cell's. Any other charge takes the change of the nearest one that was repeated. Counting from the valence-band top, the first cell alone gave (+3/+2) at 0.46 eV; (+2/+1) at 0.94 eV; (+1/0) at 1.92 eV; (0/−2) at 2.97 eV. Not all of that is settled. A still larger cell might move (+2/+1) by up to as much again, either way.", "The level (0/−2) takes more than one electron at once (negative U), and there the charge −1 lies 0.78 eV higher with its hole self-trapped (and its self-interaction taken out).", "At a charge of −2, it has 6 Al at 1.95 to 2.07 Å and 3 N at 2.28 to 2.32 Å. At a charge of 0, it has 3 Al at 1.80 to 1.82 Å, and one N atom has moved 2.4 Å away from it, and two N have formed a bond of 1.49 Å. At a charge of +1, with one unpaired electron and 64% of the atoms' spin on one N, it has 3 Al at 1.79 to 1.82 Å, and one N atom has moved 2.0 Å away from it, and two N have formed a bond of 1.41 Å. At a charge of +2, it has 3 Al at 1.77 to 1.83 Å, and one N atom has moved 2.0 Å away from it, and two N have formed a bond of 1.26 Å. At a charge of +3, with one unpaired electron and 73% of the atoms' spin on two N, it has 3 Al at 1.78 to 1.83 Å, and one N atom has moved 2.1 Å away from it, and two N have formed a bond of 1.20 Å.", "These energies put the crystal 135 meV per atom above its competing phases of other formulas, so it is taken as level with them, which narrows the chemical potentials' range or fixes them. From its element at 0 K, whatever else that would form, it costs 4.03 eV less.", "At a charge of +1 the defect can capture an electron from the conduction-band bottom, which frees 3.18 eV. The atoms then move, by 2.4 amu^½ Å in mass-weighted distance, and give 1.20 eV to phonons, so the emission peaks at 1.98 eV. Of that relaxation, 0.23 eV is the correction for the cell's size, mostly for the ions' polarisation beyond it. The motion and its forces are only those within the cell. By the forces that set off that motion, the phonons' mean energy is 91 meV, and so the Huang–Rhys factor is 13. That makes the band 0.78 eV wide at half its height in the cold, and 0.80 eV at 300 K. The two states' parabolas cross 0.82 eV up, which is the classical barrier to capture without light. Any error in HSE06's gap passes into these energies. Stiff modes rule the phonons' mean energy, so the Huang–Rhys factor is a lower bound. The electron is taken from its band's edge, though by this method it first traps itself in this crystal, by perhaps 0.32 eV, which would lower the zero-phonon line by as much. In our tests of an earlier version of this method in GaN, emission peaks were 0.15 to 0.9 eV too low, or 4 to 26% of its gap.", "At a charge of +3 the last hole lies on the host, is repelled by the defect, and is bound by less than the valence-band top moves from r²SCAN to HSE06, so that charge isn't counted. Whether a charge more positive than +2 is stable isn't known, since that turns on an energy that this method can't give.", "These numbers aren't settled, and are only for information. With the Fermi level at the valence-band top, the formation energy came out at −1.08 eV at a charge of +3. Counted from the valence-band top, the runs put the level (+3/+2) at 0.44 eV.", "With the Fermi level at the valence-band top, the formation energy is 6.35 eV at a charge of −1. By these runs that charge is never stable.", "N₂ and O₂ are taken as no richer than at 1000 K and 1 bar, and all else is at 0 K. With the Fermi level less than 0.32 eV above the valence-band top, or less than 0.79 eV below the conduction-band bottom, its energy is below zero, so it would form until it had pushed the Fermi level back. No growth is in equilibrium with so unstable a crystal. ", "HSE06 often makes so wide a gap too narrow, by a few tenths of an eV or, in the widest, by over 2 eV, so levels may lie further from one edge or both than is given, and one just inside the true gap may be missed. The edges' error also passes into the formation energies of charged states, and of those with a shallow or localised carrier.", "The chemical potentials rest on energies at 0 K in r²SCAN, by our DFT code, of the elements, the host and any competing phases, each relaxed within its symmetry and searched for lower magnetic states in small cells. Those phases were picked from lists of known and predicted crystals by earlier calculations and learned potentials' estimates, so one may have been missed. Unmeasured cells that seem to be only the host with a little of the guest weren't counted.", "At a charge of +3 and 0 it has in effect taken one N's site in the first supercell, so the atom without a site is the host's.", "At a charge of +1 and +2 it has pushed one N so far that it may have taken that atom's site, and left that atom as the interstitial. The two may then cost less apart."], "on HSE06": ["Our DFT code then relaxed the perfect cell and eleven of the defect's structures in HSE06, on the same lattice. The perfect cell's atoms moved by up to 0.01 Å, which gained 0.01 eV, and the defect's structures were given the same moves beforehand. The valence-band top and the gap of 5.04 eV are HSE06's by our DFT code for the crystal's own cell, whose atoms were relaxed likewise, but on a k-mesh and with its symmetry kept. That narrowed the gap by 0.04 eV.", "A charge of +3 isn't counted, since in r²SCAN the last carrier at +3 lies on the host, and is repelled by the defect.", "At each structure's end our DFT code searched for a lower electronic state, with the net spin free. The atoms were held in that search, so it can miss a state that is lower only once they have moved. For the states that count it found none more than 0.03 eV lower.", "At a charge of +2 the defect was also relaxed from the structure and spin that it has in DD-RSH-CAM, which gave the state that counts, whose gain on relaxing is from there. Last, this hybrid relaxed the defect straight from each supplied structure. At +2 that gave no clearly lower state that is counted.", "With r²SCAN, VASP also relaxed the states that are stable or nearly so in a larger supercell, of 240 atoms whose images lie 14.4 Å apart, and corrected them likewise. That changed their energies by −0.40 eV at +3, −0.42 eV at +2, −0.06 eV at +1, −0.08 eV at 0, +0.06 eV at −1 and 0.00 eV at −2. HSE06 wasn't run in that cell, and its energies at those charges are given the same changes. A still larger cell might move a level by up to as much again, either way. Any other charge takes the change of the nearest one that was repeated.", "As the Fermi level rises through the gap, the defect's charge seems to go from +3 to +2, then +1, then 0, then −2. (+3/+2) isn't settled, and came out 0.29 eV above the valence-band top and 4.76 eV below the conduction-band bottom. (+2/+1) lies 1.32 eV above the valence-band top and 3.72 eV below the conduction-band bottom. (+1/0) lies 1.77 eV above the valence-band top and 3.28 eV below the conduction-band bottom. (0/−2) lies 3.00 eV above the valence-band top and 2.04 eV below the conduction-band bottom. It takes more than one electron at once (negative U), and there the charge −1 lies 1.04 eV higher.", "Counting from the valence-band top, the study from r²SCAN's energies, in HSE06's gap of 5.08 eV on r²SCAN's structure, has (+3/+2) at 0.44 eV; (+2/+1) at 1.30 eV; (+1/0) at 1.91 eV; (0/−2) at 3.01 eV. Not all of that study's levels are settled.", "At a charge of −2, it has 6 Al at 1.95 to 2.08 Å and 3 N at 2.28 to 2.31 Å. At a charge of 0, it has 3 Al at 1.80 to 1.83 Å, and one N atom has moved 2.4 Å away from it, and two N have formed a bond of 1.47 Å. At a charge of +1, with one unpaired electron and 55% of the atoms' spin on one N, it has 3 Al at 1.79 to 1.83 Å, and one N atom has moved 2.0 Å away from it, and two N have formed a bond of 1.39 Å. At a charge of +2, it has 3 Al at 1.77 to 1.83 Å, and one N atom has moved 2.0 Å away from it, and two N have formed a bond of 1.24 Å. At a charge of +3, with one unpaired electron and 71% of the atoms' spin on two N, it has 3 Al at 1.78 to 1.84 Å, and one N atom has moved 2.1 Å away from it, and two N have formed a bond of 1.17 Å.", "At a charge of +4 it can rearrange, but the best such structure that was found misses being stable by 0.40 eV where it comes nearest: it has 3 Al at 1.78 to 1.84 Å, and one N atom has moved 2.2 Å away from it, and two N have formed a bond of 1.10 Å.", "The defect's own relaxation in HSE06 gained 0.42 eV at +4, 0.05 eV at +3, 0.02 eV at +2, 0.02 eV at +1, 0.02 eV at 0, 0.02 eV at −1 and 0.01 eV at −2.", "At a charge of +1 the defect can capture an electron from the conduction-band bottom, which frees 3.28 eV. The atoms then move, by 2.4 amu^½ Å in mass-weighted distance, and give 1.29 eV to phonons, so the emission peaks at 1.99 eV. Of that relaxation, 0.23 eV is the correction for the cell's size, mostly for the ions' polarisation beyond it. The motion and its forces are only those within the cell. By the forces that set off that motion, the phonons' mean energy is 93 meV, and so the Huang–Rhys factor is 14. That makes the band 0.82 eV wide at half its height in the cold, and 0.84 eV at 300 K. The two states' parabolas cross 0.77 eV up, which is the classical barrier to capture without light. Any error in HSE06's gap passes into these energies. Stiff modes rule the phonons' mean energy, so the Huang–Rhys factor is a lower bound. This hybrid's light, as it's calculated here, wasn't checked against measurement.", "That near the valence-band top, and at so high a charge, (+3/+2) may not lie in the gap at all, given the error of the correction for the cell's size.", "HSE06 often makes so wide a gap too narrow, by a few tenths of an eV or, in the widest, by over 2 eV, so levels may lie further from one edge or both than is given, and one just inside the true gap may be missed.", "The search can miss holes that are trapped on separate anions, and the hybrid was given a further start for them only where its notes say so, on one choice of atoms. So a state with several holes may lie lower than any here, by some tenths of an eV or more, which would move or add levels on the valence band's side.", "At a charge of +3 it has in effect taken one N's site in the first supercell, so the atom without a site is the host's.", "At a charge of 0, +1 and +2 it has pushed one N so far that it may have taken that atom's site, and left that atom as the interstitial. The two may then cost less apart."], "on DD-RSH-CAM": ["Our DFT code then relaxed the perfect cell and eleven of the defect's structures in DD-RSH-CAM, on the same lattice. The perfect cell's atoms hardly moved. The valence-band top and the gap of 5.89 eV are DD-RSH-CAM's by our DFT code for the crystal's own cell, whose atoms were relaxed likewise, but on a k-mesh and with its symmetry kept. That hardly changed the gap. DD-RSH-CAM's share of exact exchange falls from 100% at short range to 23% at long range, which is the inverse of the crystal's electronic permittivity, and is half way between at 0.3 Å.", "A charge of +4 or +3 isn't counted, since in r²SCAN the last carrier at +3 lies on the host, and is repelled by the defect.", "At each structure's end our DFT code searched for a lower electronic state, with the net spin free. The atoms were held in that search, so it can miss a state that is lower only once they have moved. For the states that count it found none more than 0.03 eV lower.", "At a charge of +2 the defect was also relaxed from the structure and spin that it has in HSE06, which gave no clearly lower state that it holds tightly. Last, this hybrid relaxed the defect straight from each supplied structure. At +2 that gave no clearly lower state that is counted.", "With r²SCAN, VASP also relaxed the states that are stable or nearly so in a larger supercell, of 240 atoms whose images lie 14.4 Å apart, and corrected them likewise. That changed their energies by −0.40 eV at +3, −0.42 eV at +2, −0.06 eV at +1, −0.08 eV at 0, +0.06 eV at −1 and 0.00 eV at −2. DD-RSH-CAM wasn't run in that cell, and its energies at those charges are given the same changes. A still larger cell might move a level by up to as much again, either way. Any other charge takes the change of the nearest one that was repeated.", "As the Fermi level rises through the gap, the defect's charge seems to go from +4 to +3, then +2, then +1, then 0, then −2. (+4/+3) isn't settled, and came out 0.24 eV above the valence-band top and 5.66 eV below the conduction-band bottom. (+3/+2) isn't settled, and came out 0.87 eV above the valence-band top and 5.02 eV below the conduction-band bottom. (+2/+1) lies 1.96 eV above the valence-band top and 3.93 eV below the conduction-band bottom. (+1/0) lies 2.44 eV above the valence-band top and 3.46 eV below the conduction-band bottom. (0/−2) lies 3.69 eV above the valence-band top and 2.20 eV below the conduction-band bottom. It takes more than one electron at once (negative U), and there the charge −1 lies 1.02 eV higher.", "Counting from the valence-band top, the study from r²SCAN's energies, in HSE06's gap of 5.1 eV, has (+3/+2) at 0.44 eV; (+2/+1) at 1.30 eV; (+1/0) at 1.91 eV; (0/−2) at 3.01 eV. That puts (+3/+2) 4.65 eV, (+2/+1) 3.79 eV, (+1/0) 3.18 eV and (0/−2) 2.07 eV below HSE06's conduction-band bottom. Not all of that study's levels are settled.", "At a charge of −2, it has 6 Al at 1.95 to 2.08 Å and 3 N at 2.28 to 2.31 Å. At a charge of 0, it has 3 Al at 1.79 to 1.82 Å, and one N atom has moved 2.4 Å away from it, and two N have formed a bond of 1.46 Å. At a charge of +1, with one unpaired electron and 59% of the atoms' spin on one N, it has 3 Al at 1.78 to 1.82 Å, and one N atom has moved 2.0 Å away from it, and two N have formed a bond of 1.38 Å. At a charge of +2, it has 3 Al at 1.76 to 1.82 Å, and one N atom has moved 2.0 Å away from it, and two N have formed a bond of 1.24 Å. At a charge of +3, with one unpaired electron and 73% of the atoms' spin on two N, it has 3 Al at 1.78 to 1.83 Å, and one N atom has moved 2.1 Å away from it, and two N have formed a bond of 1.16 Å.", "The defect's own relaxation in DD-RSH-CAM gained 0.72 eV at +4, 0.11 eV at +3, 0.50 eV at +2, 0.03 eV at +1, 0.03 eV at 0, 0.03 eV at −1 and 0.02 eV at −2.", "At a charge of +1 the defect can capture an electron from the conduction-band bottom, which frees 3.46 eV. The atoms then move, by 2.5 amu^½ Å in mass-weighted distance, and give 1.38 eV to phonons, so the emission peaks at 2.08 eV. Of that relaxation, 0.23 eV is the correction for the cell's size, mostly for the ions' polarisation beyond it. The motion and its forces are only those within the cell. By the forces that set off that motion, the phonons' mean energy is 94 meV, and so the Huang–Rhys factor is 15. That makes the band 0.85 eV wide at half its height in the cold, and 0.87 eV at 300 K. The two states' parabolas cross 0.79 eV up, which is the classical barrier to capture without light. Any error in DD-RSH-CAM's gap passes into these energies. Stiff modes rule the phonons' mean energy, so the Huang–Rhys factor is a lower bound. This hybrid's light, as it's calculated here, wasn't checked against measurement.", "That near the valence-band top, and at so high a charge, (+4/+3) may not lie in the gap at all, given the error of the correction for the cell's size.", "The search can miss holes that are trapped on separate anions, and the hybrid was given a further start for them only where its notes say so, on one choice of atoms. So a state with several holes may lie lower than any here, by some tenths of an eV or more, which would move or add levels on the valence band's side.", "At a charge of +4 and +3 it has in effect taken one N's site in the first supercell, so the atom without a site is the host's.", "At a charge of 0, +1 and +2 it has pushed one N so far that it may have taken that atom's site, and left that atom as the interstitial. The two may then cost less apart."]}, "run_times": ["HSE06 single point, with a search for lower states, in our DFT code (96 atoms): 18 s on one H200.", "HSE06 relaxation, with a search for lower states, in our DFT code (96 atoms): 14 s on one H200.", "HSE06 band edges of the host in our DFT code, 2 runs (16 atoms): 19 to 75 s each on 16 vCPUs (AMD EPYC, Intel Xeon).", "HSE06 relaxation of the host's own cell in our DFT code (16 atoms): 50 s on 8 vCPUs (AMD EPYC).", "HSE06 relaxation, with a search for lower states, in our DFT code, 11 runs (97 atoms): 373 to 2,412 s each on 8 vCPUs (AMD EPYC, Intel Xeon).", "DD-RSH-CAM single point, with a search for lower states, in our DFT code (96 atoms): 21 s on one H200.", "DD-RSH-CAM relaxation, with a search for lower states, in our DFT code (96 atoms): 23 s on one H200.", "DD-RSH-CAM band edges of the host in our DFT code, 2 runs (16 atoms): 28 to 124 s each on 16 vCPUs (AMD EPYC, Intel Xeon).", "DD-RSH-CAM relaxation of the host's own cell in our DFT code (16 atoms): 93 s on 8 vCPUs (AMD EPYC).", "DD-RSH-CAM relaxation, with a search for lower states, in our DFT code, 12 runs (96 to 97 atoms): 554 to 2,958 s each on 8 vCPUs (AMD EPYC, Intel Xeon).", "HSE06 single point, with a search for lower states, in our DFT code (97 atoms): 167 s on 8 vCPUs (Intel Xeon).", "DD-RSH-CAM single point, with a search for lower states, in our DFT code (97 atoms): 257 s on 8 vCPUs (Intel Xeon).", "HSE06 single point of a reference in our DFT code (2 atoms): 10 s on 8 vCPUs (AMD EPYC).", "r²SCAN single point, with a search for lower states, in our DFT code, 6 runs (96 to 97 atoms): 51 to 126 s each on 8 vCPUs (AMD EPYC, Intel Xeon).", "r²SCAN single point of a reference in our DFT code (2 atoms): 9 s on 8 vCPUs (AMD EPYC).", "G₀W₀ of the host in our DFT code (16 atoms): 32 s on 16 vCPUs (AMD EPYC).", "G₀W₀ of a doped supercell in our DFT code, 2 runs (97 atoms): 58 to 66 s each on 16 vCPUs (AMD EPYC)."]}